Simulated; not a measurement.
{"formula": "CuInGeSe4", "space_group": "I-4", "property": "point defect", "of": {"defect": "F on Se's site"}, "method": {"name": "r²SCAN+rVV10 supercell at one k-point, searched from several starting structures in PBEsol, corrected for its size, and set against HSE06's band edges", "program": "VASP 6.6.1, with our DFT code for the band edges and the permittivity, and pydefect 0.10.1 for the correction", "known_error": "Twenty donors' levels were 0.15 eV from measured ones on average, but the seven deeper than 0.1 eV were 0.4 off and the worst 1.4; formation energies were 0.5 eV off for Schottky and Frenkel pairs, nearly all in halides, and a like calculation of neutral oxygen vacancies was 0.8 eV off."}, "notes": ["Charges from +1 to −1 were calculated, in a supercell of 56 atoms whose images lie 11.5 Å apart. There, at one mean-value k-point, away from Γ, VASP relaxed eleven defect structures with PBEsol, and then, with r²SCAN+rVV10, the best at each charge that the defect held. A relaxation stops, often at its first step in the second functional, once it is predicted to gain under 4 meV more in the first or 8 meV in the second, and that gain is counted. One that runs out of steps may have up to 50 meV left. The size correction (after Kumagai and Oba) uses a static permittivity of 10.7 to 11.8 by axis.", "F₂ is taken as no richer than at 1000 K and 1 bar, and all else is at 0 K.", "Only the nearest neighbours are listed, so longer bonds may be left out.", "The remaining notes are on the crystal's structure and ground state.", "r²SCAN+rVV10 puts Cu's and Ag's filled d levels too high, so such a compound's gap is typically 0.6 to 1.1 eV too narrow, and can close."], "caution": "Some of these results are doubtful; see the notes after them.", "values": {"host_band_gap_eV": 1.74, "stable_charges": [1, -1], "transition_levels": [{"charges": "+1/-1", "above_valence_band_eV": 0.94, "below_conduction_band_eV": 0.79}], "formation_energy_with_fermi_level_at_valence_band_top_eV": {"+1": 0.69, "0": 1.89, "-1": 2.58}, "formation_energy_with_fermi_level_in_mid_gap_eV": 1.56, "growth_for_these_energies": {"favours_the_defect": "most", "chemical_potentials_from_elements_at_0_K_eV": {"F": -3.29, "Se": -0.15}, "in_equilibrium_with": ["solid Cu₃GeSe₄ from OQMD", "solid CuIn₅Se₈ (structure by analogy)", "solid InGeSe₃ from OQMD", "solid InF₃ from the Materials Project"]}}, "structure": {"cell": {"a": 5.744, "c": 10.655}, "sites": [["Cu", "2a", 0, 0, 0], ["In", "2b", 0, 0, 0.5], ["Ge", "2c", 0, 0.5, 0.25], ["Se", "8g", 0.2372, 0.232, 0.137]], "relaxed_in": "r²SCAN+rVV10", "starting_structure": "a calculated one from the Materials Project"}, "ground_state": {"method": "r²SCAN+rVV10", "program": "our DFT code", "energy_above_hull_meV_per_atom": 0, "magnetic_order": "none"}, "notes_on_the_results": {"notes": ["Aligned by the mean electrostatic potential, HSE06's valence-band top lies 0.46 eV below r²SCAN+rVV10's, and its conduction-band bottom 0.23 eV above r²SCAN+rVV10's, whose gap is 1.05 eV with the supercell's settings. Unless it is said below, a deep level stays put while those edges move, so its depth changes by that edge's shift.", "The level (+1/−1) takes more than one electron at once (negative U), and there the charge 0 lies 0.25 eV higher.", "At a charge of +1, it has 1 Ge at 1.90 Å and 1 In at 2.30 Å, where Se had 1 Ge at 2.38 Å, 1 Cu at 2.40 Å and 1 In at 2.60 Å (of which 1 Cu is now 3.56 Å away), and lies 1.0 Å off the site. At a charge of −1, it has 1 Cu at 2.08 Å and 1 In at 2.11 Å, where Se had 1 Ge at 2.38 Å, 1 Cu at 2.40 Å and 1 In at 2.60 Å (of which 1 Ge is now 3.04 Å away), and lies 1.0 Å off the site.", "The following capture's numbers are only for information, and aren't settled, since its level may in truth be shallow. At a charge of 0 the defect can capture an electron from the conduction-band bottom, which frees 1.05 eV. The atoms then move, by 13.5 amu^½ Å in mass-weighted distance, and give 0.90 eV to phonons, so the emission peaks at 0.14 eV. Of that relaxation, 0.02 eV is the correction for the cell's size, mostly for the ions' polarisation beyond it. The motion and its forces are only those within the cell. By the forces that set off that motion, the phonons' mean energy is 19 meV, and so the Huang–Rhys factor is 49. That makes the band 0.31 eV wide at half its height in the cold, and 0.52 eV at 300 K. The two states' parabolas cross 0.01 eV up, which is the classical barrier to capture without light. Any error in HSE06's gap passes into these energies. This capture is at the level (0/−1), 0.69 eV above the valence-band top and 1.05 eV below the conduction-band bottom. That isn't among the levels above, since the state at a charge of 0 misses being stable by 0.25 eV where it comes nearest. In that state, with one unpaired electron and 47% of the atoms' spin on one Ge and one Se, it has 1 In at 2.12 Å and 1 Ge at 2.12 Å, where Se had 1 Ge at 2.38 Å, 1 Cu at 2.40 Å and 1 In at 2.60 Å (of which 1 Cu is now 3.29 Å away), and lies 0.8 Å off the site.", "These further numbers aren't settled. At a charge of 0 the search for a trapped electron found one that is bound by 0.50 eV, but only 21% of it lies on its leading atom. The distortion that traps the electron costs 0.59 eV, so that its light would peak at 0.64 eV.", "Another form of this crystal is 2 meV per atom lower, so this one may be unstable to a distortion that this supercell can't hold."]}, "run_times": {"this_property": ["Our DFT code, r²SCAN single point, 2 runs (7 atoms): 8 s (4×4×4 k-mesh) and 12 s (245 k-points) on 4 vCPUs (AMD EPYC).", "Our DFT code, r²SCAN single point with band energies, 3 runs (7 atoms): from 7 s (4×4×4 k-mesh, bands at 3 k-points) to 14 s (4×4×4 k-mesh, bands at 62 k-points) on 4 vCPUs (AMD EPYC), summing to 28 s.", "Our DFT code, HSE06 single point with band energies (7 atoms, 5×5×5 k-mesh, bands at 2 k-points): 84 s on 16 vCPUs (AMD EPYC).", "Our DFT code, r²SCAN DFPT Γ-point phonons, permittivity and Born charges with their ground state (7 atoms, 128 k-points, 9×9×9 k-mesh for the density and further k-points of its own for the field's response): 6.8 min on 4 vCPUs (Intel Xeon 6975P-C).", "pydefect, finite-size charge corrections, 15 runs: 2 to 4 s each on 4 vCPUs (AMD EPYC), summing to 38 s.", "Its runs, timed or not, include those on the perfect crystal, and any on an element, but not those behind its hull of competing phases."]}}